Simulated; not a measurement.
{"formula": "TlNiSbCl6", "space_group": "P312", "property": "relaxed structure and formation energy", "method": {"name": "r²SCAN+U+rVV10 (U = 2.4 eV on Ni)", "program": "our DFT code", "known_error": "On oxides and halides with a U in our tests, it missed measured formation enthalpies by 0.03 eV per atom and volumes by 2% on average. Its competing phases and elements may have used any of our builds. Put on one zero, their energies agreed within 0.13 meV per atom in nine of ten, but about one magnetic run in fifty ended in another state."}, "notes": ["A learned potential took the relaxation's first steps, and DFT finished it. No distortion of lower symmetry was looked for, except any that an order of spins or orbitals brings, so the crystal may be unstable against one.", "The values with spin–orbit coupling rest on a further run, with no atom moved and the spins started along c. All the others leave it out. In our tests on six compounds, our DFT code and VASP differed by 0.01 eV per atom on average in the coupling's effect on the formation energy.", "The hull is built from a list of measured and predicted phases of these elements, in the same method. Most of those were relaxed by a learned potential and then loosely by DFT, which in a few left the potential's cell as it was.", "The energies of the metals with a U, and of O₂, F₂ and Cl₂, each have a shift that is fitted to measured formation enthalpies.", "The formation energy is relative to hcp Tl, Ni's fitted energy, rhombohedral Sb and Cl₂'s fitted energy.", "Our list of phases has no other structure of this formula, so none was compared.", "Its gap is called direct or indirect in the zone of the magnetic cell, which is twice as large as the crystal's primitive cell and folds its bands.", "In our tests on five chlorides and bromides, the gap in r²SCAN with a U was up to 1.5 eV too narrow.", "r²SCAN+U+rVV10 can choose the wrong magnetic order, or give one to a crystal that really has none."], "values": {"formation_energy_eV_per_atom": -1.0, "energy_above_hull_meV_per_atom": 65, "band_gap_eV": 2.31, "gap_is_direct": false, "least_direct_gap_eV": 2.44, "density_g_per_cm3": 3.84, "volume_Å3_per_atom": 28.73, "magnetic_order": "antiferromagnetic", "kind_of_order_is_decided_in_this_method": true, "net_moment_μB_per_formula_unit": 0.0, "formation_energy_with_spin_orbit_eV_per_atom": -0.975, "band_gap_with_spin_orbit_eV": 2.28, "dimensions_of_bonding": 3, "is_polar": false, "nearest_neighbours_Å": {"Ni–Cl": 2.42, "Sb–Cl": 2.66, "Tl–Cl": 3.14}, "neighbours": {"Tl": "6 Cl at 3.14 Å [TlCl₆ octahedron, angles 84 to 100°]", "Ni": "6 Cl at 2.42 Å [NiCl₆ octahedron, angles 88 to 96°]", "Sb": "6 Cl at 2.66 Å [SbCl₆ octahedron, angles 78 to 96°]", "Cl": "1 Ni at 2.42 Å, 1 Sb at 2.66 Å (Ni–Cl–Sb 97°) and 1 Tl at 3.14 Å"}, "shortest_distances_of_other_pairs_Å": {"Ni–Sb": 3.81}, "lowest_mixture_of_other_formulas": [{"formula": "Tl2SbCl5", "space_group": "P2_1/c", "share_of_atoms": 0.444, "formation_energy_eV_per_atom": -1.111, "structure_is_by_analogy": true}, {"formula": "NiCl2", "space_group": "R-3m", "share_of_atoms": 0.333, "formation_energy_eV_per_atom": -1.039, "structure_is_from": "the Materials Project"}, {"formula": "SbCl3", "space_group": "Pnma", "share_of_atoms": 0.222, "formation_energy_eV_per_atom": -1.015, "structure_is_from": "the Materials Project"}], "energy_above_that_mixture_meV_per_atom": 65}, "structure": {"cell": {"a": 6.592, "c": 6.871}, "sites": [["Tl", "1a", 0, 0, 0], ["Ni", "1d", "1/3", "2/3", 0.5], ["Sb", "1f", "2/3", "1/3", 0.5], ["Cl", "6l", 0.0275, 0.3812, 0.7092]], "relaxed_in": "r²SCAN+U+rVV10 (U = 2.4 eV on Ni)", "before_relaxation": {"source": "a calculated one from the Alexandria database", "space_group": "P312", "cell": {"a": 6.676, "c": 7.079}, "sites": [["Tl", "1a", 0, 0, 0], ["Ni", "1d", "1/3", "2/3", 0.5], ["Sb", "1f", "2/3", "1/3", 0.5], ["Cl", "6l", 0.0292, 0.3841, 0.7019]]}}, "notes_on_the_results": {"notes": ["The lowest orders that were compared lie within 1 meV per magnetic atom of each other, so in this method the crystal would order only below about 10 K, if at all, unless other pairs of spins couple more strongly.", "Through its 6 Cl, Tl shares corners with 6 Ni and 6 Sb. Through its 6 Cl, Ni shares edges with 3 Sb, and corners with 6 Tl. Through its 6 Cl, Sb shares edges with 3 Ni, and corners with 6 Tl.", "Occupations of the d shells' natural orbitals, out of 1 for each spin, with U = 2.4 eV on Ni: Ni, majority 1.00 × 5 and minority 1.00 × 3, 0.17 × 2."]}, "run_times": {"relaxation_and_ground_state": ["The learned potential PET-OMat, first guess at the structure, which DFT may not use (9 atoms): 7 s on 4 vCPUs (Intel Xeon).", "Our DFT code, r²SCAN+U+rVV10 single point, 7 runs: from 9 s (9 atoms, 3×3×3 k-mesh, light settings) to 31 s (18 atoms, 12 k-points, spin-polarised, light settings) on 4 vCPUs (Intel Xeon), summing to 2.4 min.", "Our DFT code, r²SCAN+U+rVV10 relaxation, 3 runs (spin-polarised): from 22 s (9 atoms, 192 k-points, 2 steps) to 27 s (18 atoms, 96 k-points, 2 steps) on 16 vCPUs (Intel Xeon), summing to 73 s.", "Our DFT code, r²SCAN+U+rVV10 single point with band energies, 3 runs (18 atoms, spin-polarised): from 17 s (12 k-points, bands at 11 k-points) to 49 s (96 k-points, bands at 39 k-points) on 16 vCPUs (Intel Xeon), summing to 97 s.", "Our DFT code, r²SCAN+U+rVV10+SOC single point with band energies (18 atoms, 12 k-points, bands at 11 k-points): 34 s on 16 vCPUs (Intel Xeon).", "Together these used 65 vCPU-minutes."]}}